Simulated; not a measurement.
{"formula": "CaRh2O4", "space_group": "Fd-3m", "property": "orbital make-up of the electronic states", "method": {"name": "r²SCAN, with Löwdin's projections of the states", "program": "our DFT code", "known_error": "In our tests on 61 crystals, our DFT code and VASP agreed within 0.05 eV on a centre and 1 point on a share nine times in ten, but another choice of orbitals often changes a share by 10 to 60% of itself, and typically moves a centre by 0.1 eV, or by 0.3 for an early metal's d and 0.7 for a metal's p."}, "notes": ["Our DFT code projects the states on free atoms' orbitals, made orthogonal by Löwdin's method, and our own script averages over energy, so counts and shares are approximate.", "A shell's centre is the mean energy of the middle 80% of its filled states, over all its element's atoms, and its marks are the means around their 10% and 90% points. Its count includes its share of the bonds, so a formally empty shell has one too.", "What a shell has below the lowest energy that is counted, as in the 2s bands of N, O and F, is left out, so its count can be short.", "Energies are from the valence-band top, and states are counted down to −12 eV. A shell may have gaps between its marks, so its centre is a mean and needn't be a level. Weight in a distant band can pull a mark far out, and the centre too.", "The shares of the highest filled and the lowest empty state are means over any states that are degenerate with them. Those within 0.3 eV can differ, since a flatter band nearby can outweigh that state.", "The rest of the states lies in shells that aren't named, such as most elements' outer s, or in no orbital, as between the atoms. Most metals' empty p shells aren't projected on, so their neighbours' counts and shares take in part of that weight.", "The empty d shell of Ca is projected on for the shares, and not for the counts.", "The d shell of Ca is wide enough to take in part of the neighbours' states, so its weight in the filled states can be too high.", "The remaining notes are on the crystal's structure and ground state.", "In our tests on compounds of Rh, Ir, Pd, Pt or Au with oxygen or a halogen, the gap in r²SCAN was typically 30 to 50% narrower than HSE06's, which may itself be too wide."], "structure": {"origin_choice": 2, "cell": {"a": 8.869}, "sites": [["Ca", "8a", 0.125, 0.125, 0.125], ["Rh", "16d", 0.5, 0.5, 0.5], ["O", "32e", 0.2691, 0.2691, 0.2691]], "relaxed_in": "r²SCAN", "starting_structure": "a calculated one from the Open Quantum Materials Database"}, "values": {"filled_shells": {"Rh 4d": {"electrons_per_atom": 7.3, "centre_eV": -2.29, "lower_mark_eV": -6.2, "upper_mark_eV": -0.4}, "O 2p": {"electrons_per_atom": 5.0, "centre_eV": -4.5, "lower_mark_eV": -6.3, "upper_mark_eV": -1.6}}, "shares_within_0.3_eV_of_the_valence_band_top_percent": {"Rh 4d": 65, "O 2p": 31, "Ca 3d": 1, "the rest": 3}, "shares_within_0.3_eV_of_the_conduction_band_bottom_percent": {"Rh 4d": 56, "O 2p": 19, "Ca 3d": 6, "the rest": 19}, "shares_of_the_highest_filled_state_percent": {"Rh 4d": 64, "O 2p": 33, "the rest": 3}, "shares_of_the_lowest_empty_state_percent": {"Rh 4d": 56, "O 2p": 16, "Ca 3d": 5, "the rest": 23}}, "ground_state": {"method": "r²SCAN", "program": "our DFT code", "energy_above_hull_meV_per_atom": 67, "magnetic_order": "none"}, "notes_on_the_results": {"notes": ["The remaining notes are on the crystal's structure and ground state.", "The crystal lies 67 meV per atom above another structure of this formula, a measured one (COD 4000544) in space group Pnma."]}, "run_times": {"this_property": ["Our DFT code, r²SCAN single point with density of states, 2 runs (14 atoms, 5×5×5 k-mesh, 11×11×11 k-mesh for the density of states): 7 to 11 s each on 16 vCPUs.", "Of these, the runs added for the analysis of the shells (methods run: r²SCAN) used 1.9 vCPU-minutes.", "Of these, the runs added for the analysis of the band edges (methods run: r²SCAN) used 2.9 vCPU-minutes.", "A calculation may also rest on runs that weren't added for it."]}}